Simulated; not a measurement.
{"step": "MoO2(NH2)Br* → MoO2(NH2)* + Br*", "face": "β-Mo₂N(001)", "about": "Part of a network of reactions for the thermal atomic layer deposition of Mo2N on itself. The slab was cut from the crystal at rev-vdW-DF2's lattice (a = 4.244, c = 7.987 Å), and is 10.3 Å thick, with its lowest 67% of atoms held and Mo and N outermost. In rev-vdW-DF2 it had the lowest surface energy of 12 endings with the film's own formula, of 8 low-index faces that aren't polar, each in its smallest cell. In rev-vdW-DF2's tests of this slab with Cl, CO and an adatom, a finer k-mesh than the energies' moved an energy of adsorption by up to 0.03 eV (1.3%), a wider cell (where the site was the same) by 0.01 eV (0.4%), and more held layers by 0.01 eV (0.6%), where the percentages are of those energies' mean size. In rev-vdW-DF2 3.5% of the bulk crystal's phonon modes are imaginary, down to 125i cm⁻¹, so it may distort, though this slab didn't. By that functional's static energies this ending would take up more N wherever the film is stable, so a lone fragment here binds to a face that would probably be partly covered. Vibrations are taken on a rigid slab, so by the reduced mass the stretch of a bond to one of its N, other than H's, can be a quarter or more too low. The film is taken to be this form of the crystal, though it may grow in another, or be amorphous.", "method": "Plane-wave PAW DFT in our DFT code. rev-vdW-DF2 made the structures and vibrations, from starts that learned potentials proposed, and r²SCAN+rVV10, optB88-vdW and RPBE are single points on those structures. optB88-vdW is close kin to rev-vdW-DF2, so their agreement shows little, and RPBE has no dispersion, so it binds large fragments too weakly. A star marks what is adsorbed. Each fragment is alone in its cell on a clean face, where a film that grows is crowded and rough. Energies are electronic, with no zero-point energy unless they say so. The slab is Mo72N36, with its lowest 72 atoms held, in a cell of 1.08 nm² by 27.5 Å, with a dipole correction. Its k-mesh is 2×2 shifted for structures and 3×3 shifted for energies, which are extrapolated from a Gaussian smearing of 0.2 eV. Each energy had a search for lower electronic states. rev-vdW-DF2's also tested for a magnet, and the other methods have spin only where it found one. Wavenumbers are with the slab held still, so by the reduced mass the stretch of a bond to one of its atoms is too low, by up to about half where that atom is much the lighter. Reactants and products are each at their lowest found, and apart, from runs that aren't among those timed here. Atoms count as bonded within 1.22 times the sum of their covalent radii plus 0.1 Å, and hollows of different stacking aren't told apart.", "search": "The learned potential PET-MAD began 18 scans and 40 guesses with the bonds half made, and refined the lowest, which it also tried at 24 other places. Another learned potential climbed from 32 copies of the lowest tops. DFT tried 2 of the lowest paths, and a lower one may exist. Moves between sites and conformers are taken to be faster than the step. One calculator jumped between all these structures, which is the likely cause of any warning on its trajectory's energy.", "known_errors": ["Against 15 barriers of small molecules on Ru, Rh, Ir and NiAl, derived from measurements (three are those of functionals that match molecular beams, one of them RPBE), the mean absolute error was 0.41 eV (46% of the mean size) in rev-vdW-DF2, 0.50 (55%) in r²SCAN+rVV10, 0.35 (39%) in optB88-vdW and 0.16 (18%) in RPBE. On average rev-vdW-DF2 put the 7 from the gas 0.56 eV (77%) too low, the 5 splittings on the surface 0.29 eV (31%) too low and the 3 recombinations 0.28 eV (22%) too high. In rev-vdW-DF2, 29 differences between them of over 0.2 eV (0.87 on average) were 58% off, and 86% had the right sign. So rev-vdW-DF2 missed our pass mark (0.2 eV and 25%, with differences under 50% off and 85% right in sign). RPBE met it. Trends between faces are barely tested. No measured case had a halogen, a precursor or a large ligand, or was on Mo or a silicide.", "In all 26 whole reactions that were checked against tabulated enthalpies (of metal halides, carbonyls and RuO₄), all four methods put the way from the gaseous precursor to the film too far uphill, by a mean 1.6 to 1.9 eV a molecule (47% to 57% of the mean size). Their spread doesn't show this error, and how it's shared among the steps is unknown.", "A random 162 steps were searched again on PET-MAD alone, about three times as hard and from another seed. In rev-vdW-DF2 its top was over 0.1 eV lower (about 14% of a typical barrier) in 24, and that much higher in 11. Only 10 of the lower ones were converged saddles that lead to the products, and those were at most 0.5 eV lower.", "As a test of the program alone, VASP made r²SCAN+rVV10 single points on the same structures for 1099 steps of smaller fragments without spin. Its barriers differed from our DFT code's by a mean 0.004 eV (0.6% of their mean size), and by at most 0.03."], "outcome": "The top is a saddle that was converged on DFT's forces, with a negative curvature along its mode. DFT relaxations from its two sides gave the structures before and after it. Those could stop at 0.05 eV/Å, so either may be a shelf and no true minimum.", "top_above_the_reactants_eV": {"rev-vdW-DF2": 0.26, "r²SCAN+rVV10": 0.27, "optB88-vdW": 0.24, "RPBE": 0.27, "range": "0.03 eV, 12% of their mean size (0.03 eV without RPBE)"}, "reaction_energy_eV": {"rev-vdW-DF2": 0.21, "r²SCAN+rVV10": 0.31, "optB88-vdW": 0.22, "RPBE": 0.28, "range": "0.10 eV, 39% of their mean size (0.10 eV without RPBE)", "signs": "agree"}, "rates": {"about": "By transition-state theory, at kT/h over the highest in free energy of the top and the two sides, with no tunnelling, diffusion or count of equivalent paths. Where two fragments meet, a constant is per site, and is to be multiplied by both coverages. The adsorbate's atoms vibrate harmonically on a rigid slab, with imaginary modes and those under 50 cm⁻¹ raised to that, which understates the entropy of what is loosely bound.", "°C": [200, 300, 400], "forward": {"rev-vdW-DF2_zero_point_change_to_the_top_eV": -0.01, "rev-vdW-DF2_prefactor_over_the_top_at_300_°C_per_s": "5.3e+12", "log10_rate_constant_per_s": {"rev-vdW-DF2": [10.1, 10.6, 10.9], "r²SCAN+rVV10": [10.0, 10.5, 10.9], "optB88-vdW": [10.3, 10.7, 11.0], "RPBE": [10.0, 10.5, 10.9], "range": [0.3, 0.2, 0.1], "range_without_RPBE": [0.3, 0.2, 0.1]}}, "backward": {"rev-vdW-DF2_zero_point_change_to_the_top_eV": 0.0, "rev-vdW-DF2_prefactor_over_the_top_at_300_°C_per_s": "9.1e+11", "log10_rate_constant_per_s": {"rev-vdW-DF2": [11.4, 11.5, 11.6], "r²SCAN+rVV10": [12.4, 12.4, 12.3], "optB88-vdW": [11.7, 11.7, 11.8], "RPBE": [12.1, 12.0, 12.0], "range": [1.0, 0.9, 0.7], "range_without_RPBE": [1.0, 0.9, 0.7]}}}, "in_rev-vdW-DF2": {"apart": {"MoO2(NH2)Br*": "Mo to 4 Mo; Br to 1 Mo; N to 1 Mo; O to 1 Mo (×2)", "MoO2(NH2)*": "Mo to 4 Mo; N to 1 Mo; O to 1 Mo (×2)", "Br*": "Br to 4 Mo"}, "along_the_path": {"before": {"eV_against_the_top_on_the_structures_mesh": -0.25, "parting_Mo1–Br2_Å": 2.69, "bonded": "Mo to 4 Mo; Br to 1 Mo; N to 1 Mo; O to 1 Mo (×2)"}, "top": {"eV_against_the_top_on_the_structures_mesh": 0.0, "parting_Mo1–Br2_Å": 3.44, "bonded": "Mo to 4 Mo; Br to 2 Mo; N to 1 Mo; O to 1 Mo (×2)"}, "after": {"eV_against_the_top_on_the_structures_mesh": -0.03, "parting_Mo1–Br2_Å": 3.87, "bonded": "Mo to 4 Mo; Br to 2 Mo; N to 1 Mo; O to 1 Mo (×2)"}}, "at_the_top": {"bonds_to_the_slab_Å": {"Mo1–Mo(s)": [2.72, 2.73, 2.82, 3.06], "Br2–Mo(s)": [2.64, 3.06], "N3–Mo(s)": [2.17], "O6–Mo(s)": [2.02], "O7–Mo(s)": [2.03]}, "own_bonds_Å": {"Mo1–N3": 2.13, "N3–H4": 1.02, "N3–H5": 1.02, "Mo1–O6": 1.85, "Mo1–O7": 1.8}, "bader_charge_e": -1.49, "bader_charges_e": {"Mo1": 1.45, "Br2": -0.55, "N3": -1.21, "H4": 0.36, "H5": 0.37, "O6": -0.99, "O7": -0.92}, "work_function_eV": {"clean": 4.15, "with_it": 4.22}, "d_band_centre_of_the_bonded_atoms_when_clean_eV": -0.31, "largest_move_of_a_slab_atom_Å": 0.2, "wavenumbers_cm-1": "47i 57 106 125 147 191 206 221 300 368 395 435 518 586 690 713 739 747 1488 3351 3435", "structure_Å": "Mo1 0.00 0.00 1.69; Br2 2.14 2.67 2.04; N3 -1.21 1.74 1.97; H4 -2.05 1.59 2.54; H5 -0.76 2.60 2.29; O6 1.53 -1.02 1.85; O7 -1.32 -1.22 1.78; Mo(s) -1.41 -1.31 -0.25; Mo(s) 1.58 1.67 -0.33; Mo(s) -1.38 1.59 -0.19; Mo(s) 1.56 -1.26 -0.15; Mo(s) 1.64 4.63 -0.26"}}, "notes": ["In r²SCAN+rVV10 the top lies below the reactants or the products, so the barrier is only the rise to the higher of those."], "run_times": ["a search for a fragment's poses with the learned potential PET-MAD (115 atoms): 1,446 s on 16 vCPUs (Intel Xeon).", "a search for a step's saddles with the learned potential PET-MAD (115 atoms): 951 s on 16 vCPUs (Intel Xeon).", "rev-vdW-DF2 search for a saddle and its ends in our DFT code, with the learned potential PET-MAD choosing the steps (115 atoms): 856 s on 16 vCPUs (AMD EPYC).", "rev-vdW-DF2 relaxation of a slab in our DFT code (108 atoms): 56 s on 16 vCPUs (AMD EPYC).", "rev-vdW-DF2 single point on a slab in our DFT code, with a search for lower electronic states, 3 runs (108 to 115 atoms): 31 to 1,487 s each on 16 vCPUs (AMD EPYC, Intel Xeon).", "r²SCAN+rVV10 single point on a slab in our DFT code, with a search for lower electronic states, 2 runs (108 to 115 atoms): 227 to 262 s each on 16 vCPUs (AMD EPYC).", "optB88-vdW single point on a slab in our DFT code, with a search for lower electronic states, 2 runs (108 to 115 atoms): 95 to 174 s each on 16 vCPUs (AMD EPYC, Intel Xeon).", "RPBE single point on a slab in our DFT code, with a search for lower electronic states, 2 runs (108 to 115 atoms): 122 to 143 s each on 16 vCPUs (Intel Xeon).", "searches for saddles and their ends with a learned potential, and not DFT (115 atoms): 20 s on one shared H100.", "rev-vdW-DF2 force constants of an adsorbate by finite differences in our DFT code, 2 runs (115 atoms): 518 to 806 s each on 16 vCPUs (AMD EPYC, Intel Xeon)."]}